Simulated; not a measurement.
{"formula": "RbScI4", "space_group": "C2/c", "property": "electric field gradients and quadrupole couplings", "method": {"name": "r²SCAN+rVV10", "program": "dft", "known_error": "In our tests on 74 crystals, 83 quadrupole couplings of various elements lay typically 10% from the measured ones, and within 25% four times in five, though small ones can be far off."}, "notes": ["The gradients are for atoms at rest. Vzz is the tensor's principal value of largest size. A coupling is the size of eQVzz/h, for the isotope's tabulated quadrupole moment Q (Stone, IAEA, INDC(NDS)-0833, 2021). A site's number counts its element's sites in the structure's order.", "Spin–orbit coupling is left out, which can move the gradients at and beside I. In our tests it moved some heavy elements' by next to nothing, and Bi's in Bi₂Se₃ by over half.", "The remaining notes are on the crystal's structure and ground state.", "The gap of a halide in r²SCAN+rVV10 is typically 25 to 35% too narrow, by our tests.", "With spin–orbit coupling a gap in r²SCAN+rVV10 is usually too narrow, so it needn't be nearer the real one than the gap without."], "caution": "Some of these results are doubtful; see the notes after them.", "structure": {"cell": {"a": 11.195, "b": 15.861, "c": 7.398, "beta": 110.26}, "sites": [["Rb", "4e", 0, 0.2708, 0.25], ["Sc", "4e", 0, 0.9286, 0.25], ["I", "8f", 0.1525, 0.0627, 0.1604], ["I", "8f", 0.1736, 0.1934, 0.7171]], "relaxed_in": "r²SCAN+rVV10", "starting_structure": "a calculated one from the Alexandria database"}, "values": {"sites": {"Rb": {"Vzz_1e21_V_per_m2": -2.97, "asymmetry": 0.94, "isotope": "87Rb", "quadrupole_coupling_size_MHz": 9.59, "highest_NQR_line_MHz": 5.46}, "Sc": {"Vzz_1e21_V_per_m2": 1.16, "asymmetry": 0.29, "isotope": "45Sc", "quadrupole_coupling_size_MHz": 6.15, "highest_NQR_line_MHz": 1.31}, "I1": {"Vzz_1e21_V_per_m2": -17.9, "asymmetry": 0.38, "Vzz_axis": "at 89° to its shortest bond (to Sc)", "isotope": "127I", "quadrupole_coupling_size_MHz": 298, "highest_NQR_line_MHz": 87.0}, "I2": {"Vzz_1e21_V_per_m2": 19.4, "asymmetry": 0.27, "Vzz_axis": "towards a neighbouring Sc", "isotope": "127I", "quadrupole_coupling_size_MHz": 323, "highest_NQR_line_MHz": 95.4}}}, "ground_state": {"method": "r²SCAN+rVV10", "program": "dft", "energy_above_hull_meV_per_atom": 65, "magnetic_order": "none"}, "notes_on_the_results": {"notes": ["By Löwdin's projections, I1's p orbital along the axis of Vzz holds 1.89 electrons, and the two across it 1.75 each on average; I2's p orbital along the axis of Vzz holds 1.74 electrons, and the two across it 1.89 each on average. These counts move charge from anions to cations, so they compare only between sites with like neighbours, and to about 0.03 electron. In our tests an imbalance of under 0.2 electron followed the gradient poorly.", "Where the asymmetry is near 1, Vzz's sign and axis say little."]}, "run_times": {"this_property": ["r²SCAN+rVV10 single point with electric field gradients (12 atoms, 75 k-points): 15 s on 16 vCPUs (Intel Xeon).", "r²SCAN+rVV10 single point (12 atoms, 75 k-points): 13 s on 16 vCPUs (AMD EPYC).", "Together these used 7.5 vCPU-minutes."]}}